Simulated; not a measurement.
{"step": "HCN* → CH* + N*", "covered_by": "C*, 4 in the cell, or 3.9 a nm²", "face": "Ir(111)", "about": "Part of a network of reactions for the thermal atomic layer deposition of Ir on itself. The slab was cut from the crystal at rev-vdW-DF2's lattice (a = 3.859 Å), and is 11.1 Å thick, with its lowest 67% of atoms held. In rev-vdW-DF2's tests of this slab with Cl, CO and an adatom, a finer k-mesh than the energies' moved an energy of adsorption by up to 0.02 eV (1.0%), a wider cell (where the site was the same) by 0.05 eV (2.3%), and more held layers by 0.06 eV (2.9%), where the percentages are of those energies' mean size.", "method": "Plane-wave PAW DFT in our DFT code. rev-vdW-DF2 made the structures and vibrations, from starts that learned potentials proposed, and r²SCAN+rVV10, optB88-vdW and RPBE are single points on those structures. optB88-vdW is close kin to rev-vdW-DF2, so their agreement shows little. RPBE has no dispersion, so it binds large fragments too weakly, to the slab and to each other. A star marks what is adsorbed. Energies are electronic, with no zero-point energy unless they say so. PET-MAD ran with D3 dispersion. The slab is Ir96, with its lowest 64 atoms held, in a cell of 1.03 nm² by 27.5 Å, with a dipole correction. Its k-mesh is 2×2 shifted for structures and 3×3 shifted for energies, which are extrapolated from a Gaussian smearing of 0.2 eV. Each energy had a search for lower electronic states. rev-vdW-DF2's also tested for a magnet, and the other methods have spin only where it found one. In a bond or a structure the slab's atoms are marked (s) and the layer's (l), and z is from the slab's highest atom under the layer alone. Atoms count as bonded within 1.22 times the sum of their covalent radii plus 0.1 Å, and hollows of different stacking aren't told apart. Wavenumbers are with the slab held still, so by the reduced mass the stretch of a bond to one of its atoms is too low, by up to about half where that atom is much the lighter. The layer is held still too, so the stretch of a heavy atom's bond to one of its light atoms can be several times too low. The layer's copies are spectators, and whatever the equation names is added to them. Every structure has that same count, which stay whole on the slab but are arranged anew, and its energy is taken against the layer alone, as its own search arranged it, which needn't be the lowest way. What is added can squeeze the spectators into the rest of a small cell, which can cost more than on a wide face at this coverage. Only a metal atom that is added, bare or in a complex, may bond to spectators, and not if one of its ligands is their like. Any other bond to one counts as another species, and so as another step. Whether such a layer would form, or last at a process's temperature, isn't tested here. Each reactant and product is at its lowest found, in a cell of its own with the whole layer.", "the_layer_alone_in_rev-vdW-DF2": {"copies_by_their_bonds": {"C to 3 Ir": 4}}, "search": "The learned potential PET-MAD began 18 scans and 40 guesses with the bonds half made, tried tops in 112 further arrangements of the spectators, and refined the lowest. DFT tried 3 of its lowest paths, and a lower one may exist. Moves between sites, of the spectators too, are taken to be faster than the step.", "known_errors": ["Against 15 barriers of small molecules on Ru, Rh, Ir and NiAl, derived from measurements (three are those of functionals that match molecular beams, one of them RPBE), the mean absolute error was 0.41 eV (46% of the mean size) in rev-vdW-DF2, 0.50 (55%) in r²SCAN+rVV10, 0.35 (39%) in optB88-vdW and 0.16 (18%) in RPBE. On average rev-vdW-DF2 put the 7 from the gas 0.56 eV (77%) too low, the 5 splittings on the surface 0.29 eV (31%) too low and the 3 recombinations 0.28 eV (22%) too high. In rev-vdW-DF2, 29 differences between them of over 0.2 eV (0.87 on average) were 58% off, and 86% had the right sign. So rev-vdW-DF2 missed our pass mark (0.2 eV and 25%, with differences under 50% off and 85% right in sign). RPBE met it. Trends between faces are barely tested. No measured case had a halogen, a precursor or a large ligand, or was on Mo or a silicide.", "That check is of clean faces. Among spectators only two values were checked, water's binding among O on Ru and CO's barrier to burning among O on Rh (with 0.44 of a layer, against the measured 0.5), and the mean absolute error was 0.18 eV (20% of the mean size) in rev-vdW-DF2, 0.33 (37%) in r²SCAN+rVV10, 0.18 (21%) in optB88-vdW and 0.27 (30%) in RPBE. These are too few for a pass.", "A lower arrangement may exist. A fragment that is no step's reactant has seldom had such a start.", "Of 161 random states and tops on covered faces, a search twice as long from another seed found one lower by over 0.1 eV for 29 (18%), by 1.12 eV at most, and only a higher one for 25. It found one for 1 of the 2 that had none.", "In 14 random cases with no spin in the narrower cells, VASP's r²SCAN+rVV10 gave the saddles' heights over their two ends within 0.008 eV of this program's on average (1.0% of their mean size), and 0.04 eV at worst."], "outcome": "The top is a saddle that was converged on DFT's forces, with a negative curvature along its mode. DFT relaxations from its two sides gave the structures before and after it. Those could stop at 0.05 eV/Å, so either may be a shelf and no true minimum.", "top_above_the_reactants_eV": {"covered": {"rev-vdW-DF2": 1.48, "r²SCAN+rVV10": 1.5, "optB88-vdW": 1.65, "RPBE": 1.68, "range": "0.20 eV, 13% of their mean size (0.17 eV without RPBE)"}, "clean": {"rev-vdW-DF2": 0.86, "r²SCAN+rVV10": 0.86, "optB88-vdW": 0.93, "RPBE": 0.91}}, "top_above_the_free_molecule_eV": {"covered": {"rev-vdW-DF2": 0.45, "r²SCAN+rVV10": 0.31, "optB88-vdW": 0.64, "RPBE": 1.24, "range": "0.93 eV, 141% of their mean size (0.33 eV without RPBE)", "signs": "agree"}, "clean": {"rev-vdW-DF2": -0.56, "r²SCAN+rVV10": -0.8, "optB88-vdW": -0.34, "RPBE": 0.23}}, "top_above_the_products_eV": {"covered": {"rev-vdW-DF2": 1.72, "r²SCAN+rVV10": 1.82, "optB88-vdW": 1.75, "RPBE": 1.73, "range": "0.10 eV, 6% of their mean size (0.10 eV without RPBE)"}, "clean": {"rev-vdW-DF2": 1.75, "r²SCAN+rVV10": 1.85, "optB88-vdW": 1.75, "RPBE": 1.7}}, "reaction_energy_eV": {"covered": {"rev-vdW-DF2": -0.24, "r²SCAN+rVV10": -0.32, "optB88-vdW": -0.1, "RPBE": -0.06, "range": "0.26 eV, 144% of their mean size (0.22 eV without RPBE)", "signs": "agree"}, "clean": {"rev-vdW-DF2": -0.89, "r²SCAN+rVV10": -0.99, "optB88-vdW": -0.82, "RPBE": -0.8}}, "rise_of_the_top_from_the_clean_face_eV": {"rev-vdW-DF2": 1.01, "r²SCAN+rVV10": 1.11, "optB88-vdW": 0.99, "RPBE": 1.0, "range": "0.12 eV, 12% of their mean size (0.12 eV without RPBE)", "signs": "agree"}, "rates": {"about": "By transition-state theory, at kT/h over the highest in free energy of the top and the two sides, with no tunnelling, diffusion or count of equivalent paths. Where two fragments meet, a constant is per site, and is to be multiplied by both coverages. The adsorbate's atoms vibrate harmonically on a rigid slab, with imaginary modes and those under 50 cm⁻¹ raised to that, which understates the entropy of what is loosely bound. They leave out the layer's own vibrations and the entropy of its arrangements.", "°C": [200, 300, 400], "forward": {"rev-vdW-DF2_zero_point_change_to_the_top_eV": -0.06, "rev-vdW-DF2_prefactor_over_the_top_at_300_°C_per_s": "5.9e+11", "log10_rate_constant_per_s": {"rev-vdW-DF2": [-3.4, -0.8, 1.1], "r²SCAN+rVV10": [-3.6, -0.9, 0.9], "optB88-vdW": [-5.2, -2.3, -0.2], "RPBE": [-5.5, -2.5, -0.4], "range": [2.1, 1.7, 1.5], "range_without_RPBE": [1.8, 1.5, 1.3]}}, "backward": {"rev-vdW-DF2_zero_point_change_to_the_top_eV": -0.03, "rev-vdW-DF2_prefactor_over_the_top_at_300_°C_per_s": "1.3e+13", "log10_rate_constant_per_s": {"rev-vdW-DF2": [-4.9, -1.7, 0.6], "r²SCAN+rVV10": [-6.0, -2.6, -0.2], "optB88-vdW": [-5.3, -2.0, 0.3], "RPBE": [-5.0, -1.8, 0.4], "range": [1.1, 0.9, 0.8], "range_without_RPBE": [1.1, 0.9, 0.8]}}, "from_the_gas": {"about": "Of an ideal gas that is trapped at every collision, and then either leaves or takes this step, on 15 sites a nm². It assumes a free way to where the path begins, which may be a ready hole in the layer, so the real chance may be orders of magnitude lower.", "collisions_per_site_and_s_at_10_Pa": [16000.0, 14000.0, 13000.0], "log10_chance_per_collision_if_the_way_in_is_free": {"rev-vdW-DF2": [-8.8, -7.9, -7.3], "r²SCAN+rVV10": [-7.3, -6.7, -6.2], "optB88-vdW": [-10.9, -9.6, -8.7], "RPBE": [-17.2, -14.9, -13.2], "range": [9.9, 8.2, 7.0], "range_without_RPBE": [3.6, 2.9, 2.5]}}}, "in_rev-vdW-DF2": {"apart": {"HCN*": "N to 1 Ir", "CH*": "C to 3 Ir", "N*": "N to 3 Ir"}, "along_the_path": {"before": {"eV_against_the_top_on_the_structures_mesh": -1.1, "parting_C1–N3_Å": 1.33, "bonded": "C to 2 Ir; N to 2 Ir"}, "top": {"eV_against_the_top_on_the_structures_mesh": 0.0, "parting_C1–N3_Å": 1.73, "bonded": "C to 3 Ir; N to 3 Ir"}, "after": {"eV_against_the_top_on_the_structures_mesh": -0.45, "parting_C1–N3_Å": 2.29, "bonded": "C to 3 Ir; N to 3 Ir"}}, "at_the_top": {"bonds_to_the_slab_Å": {"C1–Ir(s)": [2.04, 2.1, 2.11], "N3–Ir(s)": [2.01, 2.05, 2.06]}, "own_bonds_Å": {"C1–H2": 1.09, "C1–N3": 1.73}, "bader_charge_e": -0.75, "bader_charges_e": {"C1": -0.21, "H2": 0.14, "N3": -0.68}, "work_function_eV": {"the_layer_alone": 5.92, "with_it": 5.66}, "wavenumbers_cm-1": "487i 284 327 366 489 598 795 976 3062", "to_the_nearest_spectators_Å": ["C1–C(l) 4.01", "N3–C(l) 4.67", "N3–C(l) 4.70"], "structure_Å": "C1 0.00 0.00 1.38; H2 0.00 -0.18 2.46; N3 0.00 1.73 1.32; Ir(s) -0.01 -1.48 -0.03; Ir(s) -1.41 0.88 0.09; Ir(s) 1.44 0.88 0.12; Ir(s) 0.02 3.22 -0.04; C(l) 2.63 -3.01 1.09; C(l) 4.01 4.11 1.07; C(l) 0.13 6.42 1.09"}}, "run_times": ["a search for a fragment's layers with the learned potential PET-MAD (116 atoms): 1,825 s on 16 vCPUs (AMD EPYC).", "anneals by molecular dynamics, and relaxations with a learned potential, and not DFT (100 atoms): 67 s on one shared H100.", "relaxations with a learned potential, and not DFT (100 atoms): 1 s on one shared H100.", "rev-vdW-DF2 relaxation of a slab in our DFT code, 5 runs (100 atoms): 61 to 103 s each on 16 vCPUs (AMD EPYC, Intel Xeon).", "rev-vdW-DF2 single point on a slab in our DFT code, with a search for lower electronic states, 3 runs (100 to 103 atoms): 84 to 2,410 s each on 16 vCPUs (AMD EPYC, Intel Xeon).", "a search for a fragment's poses with the learned potential PET-MAD (99 atoms): 209 s on 16 vCPUs (AMD EPYC).", "a search for a step's saddles with the learned potential PET-MAD, 2 runs (99 to 103 atoms): 620 to 727 s each on 16 vCPUs (AMD EPYC, Intel Xeon).", "a search for a fragment's poses among spectators with the learned potential PET-MAD (103 atoms): 387 s on 16 vCPUs (Intel Xeon).", "rev-vdW-DF2 search for a saddle and its ends in our DFT code, with the learned potential PET-MAD choosing the steps (103 atoms): 5,000 s on 16 vCPUs (Intel Xeon).", "r²SCAN+rVV10 single point on a slab in our DFT code, with a search for lower electronic states, 2 runs (100 to 103 atoms): 222 to 272 s each on 16 vCPUs (AMD EPYC).", "optB88-vdW single point on a slab in our DFT code, with a search for lower electronic states, 2 runs (100 to 103 atoms): 59 to 134 s each on 16 vCPUs (AMD EPYC, Intel Xeon).", "RPBE single point on a slab in our DFT code, with a search for lower electronic states, 2 runs (100 to 103 atoms): 48 to 110 s each on 16 vCPUs (AMD EPYC, Intel Xeon).", "rev-vdW-DF2 force constants of an adsorbate by finite differences in our DFT code (103 atoms): 447 s on 16 vCPUs (AMD EPYC)."]}